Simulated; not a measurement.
{"formula": "Ni4PdAlAs", "space_group": "P4/mmm", "property": "optical response and colour of a metal", "method": {"name": "r²SCAN", "program": "dft", "known_error": "In our tests on 21 metals, its reflectance near 633 nm missed the measured one by 4 percentage points in the median, but by 19 to 28 in copper, TiN and AuAl₂, and in an earlier test by 38 in VN."}, "notes": ["The spectrum is that of independent particles, without local fields or spin–orbit coupling. The free electrons' damping isn't calculated, but taken as 0.1 eV. The transitions between bands are smeared by 0.1 eV, and their lifetimes, which would smooth peaks and dips, are left out.", "A reflectance is a flat surface's at normal incidence, and the colour is that of its mirror reflection in daylight. They and ε are means over polarisations. The film is free-standing and has that mean ε, and the sunlight is AM1.5G. The sphere is far smaller than the wavelength, and a value for a range is a mean over photon energy.", "The lowest plasmon is taken as the first energy at which ε₁ rises through zero with an ε₂ under 2, or under 5 if that zero is sharp. The strongest peak of energy loss can lie far higher. Over 8 eV ε₁ often grazes zero, so the plasmon can be many eV wide, and another zero could have counted. Its energy hasn't been tested against measurement."], "values": {"unscreened_plasma_energy_of_free_electrons_eV": 2.93, "least_unscreened_plasma_energy_over_polarisations_eV": 2.75, "polarisation_of_plasmon_and_onset": "along c", "lowest_plasmon_eV": 17.04, "interband_onset_eV": null, "reflectance_percent": {"450 nm": 58, "550 nm": 62, "633 nm": 67, "650 nm": 67}, "permittivity_at_633_nm": {"ε1": -11, "ε2": 25}, "interband_ε2": {"0.5 eV": 24, "0.75 eV": 39, "1 eV": 68, "1.25 eV": 54, "1.5 eV": 43, "2 eV": 23, "3 eV": 12, "5 eV": 5.9}, "plasmonic_quality_−ε1/ε2_at_633_nm": 0.44, "colour_CIELAB": {"L*": 83, "a*": 2, "b*": 5, "C*": 5}, "sunlight_absorbed_by_an_opaque_piece_percent": 36, "daylight_through_a_10_nm_film_percent": 22, "width_of_hyperbolic_range_eV": 0.0, "absorption_of_a_small_sphere_in_water_um2_per_um3": {"400 to 700 nm": 16, "700 to 1350 nm": 3.0}, "mean_interband_ε2_from_800_to_2500_nm": 49}, "structure": {"cell": {"a": 3.677, "c": 6.491}, "sites": [["Ni", "4i", 0, 0.5, 0.2835], ["Pd", "1a", 0, 0, 0], ["Al", "1c", 0.5, 0.5, 0], ["As", "1b", 0, 0, 0.5]], "relaxed_in": "r²SCAN", "starting_structure": "a calculated one from the Open Quantum Materials Database"}, "ground_state": {"method": "r²SCAN", "program": "dft", "energy_above_hull_meV_per_atom": 11, "magnetic_order": "none"}, "notes_on_the_results": {"notes": ["The free electrons' plasma energy is 2.93 eV (2.8 across c and 3.3 along c). The plasmon is given for light polarised along c, where the crystal conducts best. That polarisation's ε₁ first rises through zero at 0.41 eV, but with an ε₂ of 24 that is too damped to count as a plasmon. The lowest zero that is sharp, or has little loss, is the plasmon at 17.04 eV.", "Up to 8 eV, the mean ε₂ of the transitions between bands has a local peak of 70 at 1.1 eV. For light polarised along c, the ε₂ of the transitions between bands is already over 1 at 0.3 eV, the lowest energy that is looked at, so no onset is given. A clear window, in which it stays under 1 just above the plasmon, is looked for only where the plasmon lies under 5 eV.", "At 633 nm, depending on the polarisation, it reflects 67% across c and 65% along c, a contrast of 2 points.", "The absorption of a small sphere of it in water has no strong, clear peak between 0.5 and 5 eV, but rises to 60 μm² per μm³ by 5 eV. The sphere's plasmon needs ε₁ near −3.5 and a small ε₂.", "From 1.16 eV to 1.37 eV, ε₁ is negative for one polarisation and positive for another, and that is the widest of several such stretches. But to count as hyperbolic it has to be larger in size than ε₂ in both, and no such range is 0.05 eV wide. Within that stretch it comes nearest at 1.24 eV, where ε is −4.2 + 52i across c and 5.1 + 61i along c."]}, "run_times": {"this_property": ["r²SCAN single point with independent-particle optics (7 atoms, 648 k-points, 324-point k-mesh for the optics, 109 bands, k·p interpolation between the k-points): 63 s on 4 vCPUs (AMD EPYC)."]}}